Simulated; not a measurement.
{"formula": "Ta2Nb", "space_group": "I4/mmm", "property": "electric field gradients and quadrupole couplings", "method": {"name": "r²SCAN", "program": "dft", "known_error": "In our tests on 74 crystals, 83 quadrupole couplings of various elements lay typically 10% from the measured ones, and within 25% four times in five, though small ones can be far off."}, "notes": ["The gradients are for atoms at rest. Vzz is the tensor's principal value of largest size. A coupling is the size of eQVzz/h, for the isotope's tabulated quadrupole moment Q (Stone, IAEA, INDC(NDS)-0833, 2021).", "Spin–orbit coupling is left out, which can move the gradients at and beside Ta. In our tests it moved some heavy elements' by next to nothing, and Bi's in Bi₂Se₃ by over half."], "caution": "Some of these results are doubtful; see the notes after them.", "structure": {"cell": {"a": 3.302, "c": 9.921}, "sites": [["Ta", "4e", 0, 0, 0.3348], ["Nb", "2a", 0, 0, 0]], "relaxed_in": "r²SCAN", "starting_structure": "a calculated one from the Open Quantum Materials Database"}, "values": {"sites": {"Ta": {"Vzz_1e21_V_per_m2": 0.1, "asymmetry": 0.0, "isotope": "181Ta", "quadrupole_coupling_size_MHz": 7.76, "highest_NQR_line_MHz": 1.66}, "Nb": {"Vzz_1e21_V_per_m2": -0.21, "asymmetry": 0.0, "Vzz_axis": "along c", "isotope": "93Nb", "quadrupole_coupling_size_MHz": 1.6, "highest_NQR_line_MHz": 0.267}}}, "ground_state": {"method": "r²SCAN", "program": "dft", "energy_above_hull_meV_per_atom": 8, "magnetic_order": "none"}, "notes_on_the_results": {"notes": ["By Löwdin's projections, Nb's d orbitals hold 4.44 electrons, and dxy + dx²−y² − (dxz + dyz)/2 − dz² is +0.04, with z along the axis of Vzz. These counts move charge from anions to cations, so they compare only between sites with like neighbours, and to about 0.03 electron. A positive imbalance makes Vzz more positive, but uneven p orbitals, which aren't counted, often outweigh it.", "At Ta, a coarser mesh of k-points may change the gradient by up to a quarter, or by 0.04 × 10²¹ V/m² where it is small.", "The remaining notes are on the crystal's structure and ground state.", "Another structure of this formula, one from OQMD in space group P-3m1, lies 8 meV per atom below the crystal."]}, "run_times": {"this_property": ["r²SCAN single point with electric field gradients (3 atoms, 18,432 k-points): 7 s on 16 vCPUs (AMD EPYC).", "r²SCAN single point with electric field gradients (3 atoms, 7,776 k-points): 15 s on 4 vCPUs (AMD EPYC).", "r²SCAN single point (3 atoms, 4,000 k-points): 14 s on 4 vCPUs (AMD EPYC).", "Together these used 3.8 vCPU-minutes."]}}